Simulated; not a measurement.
{"formula": "Sc12Cr5C15", "space_group": "P-62m", "property": "Bader charges", "method": {"name": "r²SCAN, with Bader's analysis of the density", "program": "our DFT code", "known_error": "In our tests on over 100 crystals, our DFT code's and VASP's mean charges of an element differed by 0.01 e in the median, and by about 0.3 e at most, in perchlorates, where our DFT code's match a calculation with all the electrons."}, "notes": ["Sites are numbered by element in the order of the structure's list, and are given only where an element's atoms differ by 0.05 e or more.", "A Bader charge is not an oxidation state: in a salt it's usually smaller, and in an alloy it also counts how the atoms share the space.", "Our own script averages the atoms' charges, and gives any maximum of the density on a bond between two like atoms of a non-metal or metalloid to those atoms.", "Electrons between the atoms, as in an electride, count as an atom's unless the density has a maximum there.", "The remaining notes are on the crystal's structure and ground state.", "r²SCAN puts the magnetic metals Cr, Fe and Co too low in energy beside many of their compounds, so one that has been made can seem unstable, most of all where that element is among its competing phases.", "r²SCAN can give a metal moments that are too large, or that the real one lacks, and can choose the wrong order."], "caution": "The crystal's structure or ground state is in some doubt; see the notes after the results.", "values": {"mean_charges_e": {"Sc": 1.71, "Cr": 0.58, "C": -1.56}, "charges_of_unlike_sites_e": {"Sc1": 1.68, "Sc2": 1.8, "Sc3": 1.69, "Cr1": 0.63, "Cr2": 0.54, "C1": -1.88, "C2": -1.11, "C3": -1.15, "C4": -1.84}, "mean_basin_volumes_Å3": {"Sc": 10.4, "Cr": 14.3, "C": 14.4}}, "structure": {"cell": {"a": 10.076, "c": 4.693}, "sites": [["Sc", "3f", 0.213, 0, 0], ["Sc", "3f", 0.5654, 0, 0], ["Sc", "6k", 0.1851, 0.4541, 0.5], ["Cr", "2c", "1/3", "2/3", 0], ["Cr", "3g", 0.8527, 0, 0.5], ["C", "3g", 0.2141, 0, 0.5], ["C", "3g", 0.5368, 0, 0.5], ["C", "3g", 0.6691, 0, 0.5], ["C", "6j", 0.1918, 0.4676, 0]], "relaxed_in": "r²SCAN", "starting_structure": "a guess, made by putting other elements into a known structure and scaling its cell"}, "ground_state": {"method": "r²SCAN", "program": "our DFT code", "energy_above_hull_meV_per_atom": 102, "magnetic_order": "ferromagnetic"}, "notes_on_the_results": {"notes": ["The remaining notes are on the crystal's structure and ground state.", "In its magnetic order, a distortion shifts atoms by up to 0.03 Å, which is averaged out in the structure that is given."]}, "run_times": {"this_property": ["Our DFT code, r²SCAN single point with Bader charges (32 atoms, 300 k-points, spin-polarised): 9.3 min on 16 vCPUs (Intel Xeon)."]}}